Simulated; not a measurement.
{"formula": "C12H14CuN4O5", "space_group": "C2", "property": "refractive index and optical absorption", "method": {"name": "r²SCAN+rVV10 by independent particles, moved to HSE06's gap, without excitons, local fields, phonons or spin–orbit coupling", "program": "dft", "known_error": "We have no test on magnets, and in our tests on 54 other crystals with direct gaps over 1.2 eV, it missed the refractive index measured below the gap by 3% on average."}, "notes": ["In a magnet one shift for all transitions is crude, and those within an ion's own shell, which colour many such crystals, are missing. Local fields would lower the index and the absorption most for light polarised perpendicular to its chains.", "The onsets share the error of HSE06's gap. In our tests on nine magnetic oxides of copper, HSE06's gap was always wider than the measured one, by 1.4 eV on average.", "The remaining notes are on the crystal's structure and ground state.", "r²SCAN binds monovalent Cu in oxides too weakly against divalent Cu and the metal, by about 0.1 eV for each Cu atom in our test against measurement. So it makes Cu₂O unstable against CuO and Cu, though the real one is stable.", "Without a U, the gap in r²SCAN+rVV10 of a compound with moments on an open d shell can be several times too narrow.", "r²SCAN+rVV10 can choose the wrong magnetic order, or give one to a crystal that really has none."], "caution": "Some of these results are doubtful; see the notes after them.", "values": {"refractive_index_at_long_wavelengths": 1.74, "electronic_permittivity": 3.03, "refractive_index_at_589_nm": 1.78, "refractive_index_at_589_nm_by_polarisation": {"at 11° from c": 1.66, "along b": 1.76, "at 28° from a": 1.92}, "birefringence_at_long_wavelengths": 0.242, "birefringence_at_589_nm": 0.26, "abbe_number": 25, "onset_of_direct_absorption_at_1_per_μm_eV": 3.4, "onset_above_band_gap_eV": 0.0, "onset_of_direct_absorption_at_10_per_μm_eV": 3.42, "direct_absorption_at_589_nm_per_μm": 0, "efficiency_of_an_ideal_solar_cell_0.5_μm_thick_by_direct_absorption_percent": 0.9}, "structure": {"cell": {"a": 16.596, "b": 6.108, "c": 6.791, "beta": 107.47}, "sites": [["Cu", "2a", 0, 0.0114, 0], ["C", "4c", 0.0052, 0.8362, 0.3897], ["C", "4c", 0.1588, 0.7835, 0.0741], ["C", "4c", 0.1732, 0.1149, 0.2432], ["C", "4c", 0.2029, 0.3912, 0.7129], ["C", "4c", 0.2416, 0.5832, 0.6679], ["C", "4c", 0.2432, 0.7377, 0.156], ["O", "2a", 0, 0.3767, 0], ["O", "4c", 0.0122, 0.012, 0.7129], ["O", "4c", 0.0286, 0.6616, 0.3305], ["N", "4c", 0.1197, 0.3572, 0.6368], ["N", "4c", 0.1228, 0.9699, 0.1138], ["H", "4c", 0.0082, 0.4734, 0.1185], ["H", "4c", 0.0826, 0.4661, 0.5364], ["H", "4c", 0.0916, 0.2222, 0.673], ["H", "4c", 0.1171, 0.6672, 0.972], ["H", "4c", 0.1427, 0.2625, 0.2731], ["H", "4c", 0.2042, 0.7073, 0.5667], ["H", "4c", 0.2319, 0.0846, 0.8814]], "relaxed_in": "r²SCAN+rVV10", "starting_structure": "a measured one from the Crystallography Open Database"}, "ground_state": {"method": "r²SCAN+rVV10", "program": "dft", "energy_above_hull_meV_per_atom": 169, "magnetic_order": "antiferromagnetic"}, "notes_on_the_results": {"notes": ["Every transition is moved up by 1.58 eV, which makes the least direct gap 3.40 eV, as in HSE06. That is also its band gap.", "The transition across r²SCAN+rVV10's least direct gap is weak: its Kane energy 2|p|²/m is 0.05 eV, as a mean over polarisations. The first transition at that point whose mean Kane energy is 1 eV or more lies 2.47 eV higher. But absorption is strong just above that gap, so the transition across the least direct gap doesn't describe the edge.", "Some polarisation reaches 1 per μm at 3.40 eV, but from 3.87 to 4.36 eV none does, and only at 4.68 eV do they all. The first polarisation lies along c and the last along b, 90° apart. In between, the strongest absorption falls back to 0.00 per μm, at 4.02 eV.", "Up to 10 eV, the mean ε₂, smoothed, has peaks of 0.79 at 4.6 eV, 6.4 at 5.9 eV and 4.5 at 7.1 eV.", "A weaker band lies below the main absorption, and the onset at 1 per μm may be either's."]}, "run_times": {"this_property": ["HSE06 single point with band energies (72 atoms, 15 k-points, bands at 5 k-points, spin-polarised): 1.7 min on 32 vCPUs (AMD EPYC).", "r²SCAN+rVV10 single point with independent-particle optics, 2 runs (72 atoms, 60 k-points, spin-polarised): 2.4 min (1 k-point for the optics, 92 empty bands) and 58 min (165 empty bands) on 16 vCPUs (AMD EPYC).", "Together these used 17 vCPU-hours."]}}